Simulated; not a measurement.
{"formula": "La6FeAs2", "space_group": "P-62m", "property": "magnetocrystalline anisotropy and orbital moments", "method": {"name": "r²SCAN with spin–orbit coupling, in the projected form, by second variation, summed by tetrahedra", "program": "dft", "known_error": "On 20 ferromagnetic metals in our tests, given their measured structures and orders, it had the measured easy direction for 16 and the anisotropy constant within a factor of two for 10, but another order can reverse its sign. r²SCAN has no unique form for spins that can tilt. On 60 random magnets with small cells, in the DFT code but with smearing, older PAW data and coarser k-meshes, the spin–orbit part in its multicollinear form, which we trust less, differed from the projected form's by a median of 21%, and had the other sign for 6. In the projected form, second variation came within 10% of self-consistent runs for 56 of the 58 of those that had both."}, "notes": ["The anisotropy is for 0 K, and includes the dipolar energy. We haven't tested the orbital moments against measurements.", "An element's sites are numbered as they come in the structure.", "The remaining notes are on the crystal's structure and ground state.", "r²SCAN+rVV10 can give a metal moments that are too large, or that the real one lacks, and can choose the wrong order."], "caution": "Some of these results are doubtful; see the notes after them.", "values": {"anisotropy_constant_MJ_per_m3": 0.023, "anisotropy_energy_meV_per_magnetic_atom": 0.035, "easy_axis": "c", "hard_axis": "[120]", "direction_is_clear_of_the_k_point_error": false, "orbital_moments_μB": {"spins along c": {"La1": -0.005, "Fe": 0.053}, "spins along a": {"La1": -0.005, "Fe": 0.038}}}, "structure": {"cell": {"a": 8.043, "c": 4.452}, "sites": [["La", "3f", 0.436, 0, 0], ["La", "3g", 0.7664, 0, 0.5], ["Fe", "1a", 0, 0, 0], ["As", "2d", "1/3", "2/3", 0.5]], "relaxed_in": "r²SCAN+rVV10", "starting_structure": "a calculated one from the Alexandria database"}, "ground_state": {"method": "r²SCAN+rVV10", "program": "dft", "energy_above_hull_meV_per_atom": null, "magnetic_order": "antiferromagnetic"}, "notes_on_the_results": {"notes": ["In the calculated order, spins are opposed in all of the Fe–Fe pairs at 4.45 Å. The real crystal's pattern can be another.", "Spin–orbit coupling is added to the collinear state by second variation. In r²SCAN the spin moments within atomic spheres are La1 ±0.16 and ±0.09; Fe ±2.62 μB.", "The easiest direction comes out as c. Spins along a cost 0.0351 meV per magnetic atom more, and along [120], the hardest, 0.0569. The barrier between the first two is K = 0.0225 MJ/m³, to within about 0.0247 from the k-points and how they are summed. K is too near its error, so which direction is easier isn't settled. The order has less symmetry than the crystal, and this is for the domain whose spins are reversed by the shortest step along [110] and kept by that along a.", "In meV per magnetic atom, the energy along a less that along c is made of +0.040 from spin–orbit coupling in second variation with smearing, −0.003 from removing the smearing and −0.002 from the dipolar fields between the atoms (without a sample's shape). Half the change in each element's spin–orbit energy is La +0.207, Fe −0.152, As −0.022. That splits what two elements cause together equally between them, and would add up to the first part if second order were exact.", "Orbital moments are means over a site's atoms, projected on orthogonalised (Löwdin) atomic orbitals, in second variation, and positive where parallel to the atom's spin.", "The elements' parts nearly cancel, so second variation may be far off a self-consistent result.", "The dipolar part is summed over the spin density of the run without spin–orbit coupling. It leaves out each atom's field on itself, taking an atom to be all the points that lie nearest to it. With touching spheres as the atoms, it would be −0.0013 meV per magnetic atom, in place of −0.0022.", "In its projected form, r²SCAN sees the spin density only along the direction that is being tested, so a tilt of the spins away from that direction has no exchange field.", "The finest k-mesh has 600 points. The directions' energies are summed on it by tetrahedra, which have no smearing but converge more slowly with the k-mesh. The density, the spin and orbital moments and the elements' shares have a Gaussian smearing of 0.1 eV. The PAW data and the cutoff, of 561 eV, are the defaults of the DFT code.", "The remaining notes are on the crystal's structure and ground state.", "In its magnetic order, a distortion shifts atoms by up to 0.01 Å, which is averaged out in the structure that is given.", "The energy above the hull isn't given."]}, "run_times": {"this_property": ["r²SCAN single point (18 atoms, 75 k-points, spin-polarised): 50 s on 8 vCPUs (Intel Xeon).", "NumPy and SciPy, dipolar sum over the spin density: 10 s on 8 vCPUs (Intel Xeon).", "r²SCAN single point with force-theorem magnetic anisotropy, continued from the converged state (18 atoms, 75 k-points, 600-point k-mesh for the non-self-consistent bands, spin-polarised): 13 min on 8 vCPUs (Intel Xeon).", "Together these used 1.9 vCPU-hours."]}}